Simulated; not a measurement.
{"formula": "RbCaF3", "space_group": "Pm-3m", "property": "elastic stiffness", "method": {"name": "r²SCAN, from the stresses under strains of about 1% with the atoms relaxed, at 0 K", "program": "dft", "known_error": "In our tests of r²SCAN on semiconductors and insulators without moments, the bulk modulus was typically 6% from the measured one (167 crystals), and the shear modulus 4%, mostly too high (57)."}, "notes": ["The constants are the independent ones, in Voigt's notation.", "The first three moduli are a polycrystal's, as Hill's means of Reuss's and Voigt's bounds, and they give the sound speeds and the Debye temperature. The hydrostatic bulk modulus is a single crystal's, in the limit of zero pressure. The minimum conductivity is Cahill's estimate of what vibrations alone would carry in the same solid fully disordered, at high temperature, and isn't the crystal's.", "An elastically stable crystal can still have unstable vibrations.", "The remaining notes are on the crystal's structure and ground state.", "The gap of a halide in r²SCAN is typically 25 to 35% too narrow, by our tests."], "structure": {"cell": {"a": 4.45}, "sites": [["Rb", "1a", 0, 0, 0], ["Ca", "1b", 0.5, 0.5, 0.5], ["F", "3c", 0, 0.5, 0.5]], "relaxed_in": "r²SCAN", "starting_structure": "a measured one from the Crystallography Open Database"}, "values": {"bulk_modulus_GPa": 55.1, "shear_modulus_GPa": 29.7, "young_modulus_GPa": 75.6, "poisson_ratio": 0.27, "elastically_stable": true, "elastic_constants_GPa": {"C11": 121, "C12": 22.1, "C44": 20.9}, "density_g_per_cm3": 3.44, "hydrostatic_bulk_modulus_GPa": 55.1, "bulk_modulus_bounds_GPa": [55.1, 55.1], "shear_modulus_bounds_GPa": [27.1, 32.4], "universal_anisotropy_index": 0.97, "bulk_over_shear_modulus": 1.85, "young_moduli_along_x_y_z_GPa": [114, 114, 114], "linear_compressibilities_along_x_y_z_per_TPa": [6.05, 6.05, 6.05], "longitudinal_sound_speed_km_per_s": 5.25, "transverse_sound_speed_km_per_s": 2.94, "mean_sound_speed_km_per_s": 3.27, "debye_temperature_K": 374, "minimum_lattice_thermal_conductivity_W_per_m_K": 0.91}, "measured": ["Measured: Debye temperature 358.7 K (perovskite (cubic), 298 K, from elastic constants, from room-temperature elastic constants, Hill average, ultrasonic pulse).", "Measured: Debye temperature 358.7 K (cubic perovskite, 298 K, from elastic constants, from Hill-average sound velocities, ultrasonic pulse).", "Measured: Poisson's ratio 0.27 (perovskite, 298 K, Hill average of measured single-crystal constants, ultrasonic pulse).", "Measured: Poisson's ratio 0.27 (cubic perovskite, 298 K, Hill average of measured single-crystal elastic constants, ultrasonic pulse).", "Measured: bulk modulus 50.33 GPa (perovskite, 298 K, adiabatic, ultrasonic pulse).", "Measured: density 3.429 g/cm³ (cubic perovskite, 298 K, X-ray density).", "Measured: longitudinal speed of sound 5.028 km/s (cubic perovskite, 298 K, isotropic Hill average of measured single-crystal elastic constants, ultrasonic pulse).", "Measured: longitudinal speed of sound 5.028 km/s (perovskite, 298 K, Hill average of measured single-crystal constants, ultrasonic pulse).", "Measured: shear modulus 27.28 GPa (perovskite, 298 K, Hill average of measured single-crystal constants, ultrasonic pulse).", "Measured: shear modulus 27.28 GPa (cubic perovskite, 298 K, Hill average of measured single-crystal elastic constants, ultrasonic pulse).", "Measured: transverse speed of sound 2.821 km/s (cubic perovskite, 298 K, isotropic Hill average of measured single-crystal elastic constants, ultrasonic pulse).", "Measured: transverse speed of sound 2.821 km/s (perovskite, 298 K, Hill average of measured single-crystal constants, ultrasonic pulse)."], "ground_state": {"method": "r²SCAN", "program": "dft", "energy_above_hull_meV_per_atom": 0, "magnetic_order": "none"}, "run_times": {"this_property": ["r²SCAN relaxation in a fixed cell for the elastic constants, 2 runs (5 atoms, 256 k-points, 1 step): 6 to 7 s each on 4 vCPUs (Intel Xeon)."]}}